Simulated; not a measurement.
{"material": "amorphous Sc₀.₆Al₀.₄O₁.₅ on 4H-SiC", "family": "amorphous insulators on GaN and silicon carbide", "design": {"channel": "4H-SiC", "host": "Sc", "guest": "Al", "share": 0.4, "nitrogen": 0}, "what": "one cell of amorphous Sc₀.₆Al₀.₄O₁.₅", "formula": "Al18Sc28O69", "method": "Quenched from the melt with the learned potential PET-MAD, which also gave the vibrations, and relaxed with its cell in r²SCAN (our DFT code). The gap with vibrations is from one snapshot, so its difference from the gap at rest is noisy. A gap is at Γ. It passes over one filled level for every 20 anions, and up to as many empty ones that are spread over fewer than ten atoms. The number of empty levels that are passed over is 2 in r²SCAN, 1 in HSE06, and in dielectric-dependent PBE0 1 at rest and 0 in the snapshot. So those four gaps may not all end on the same level. With no empty level passed over in each, and the same filled ones, the gaps would be 4.40, 5.71, 6.73 and 6.26 eV. Our DFT code is version 0.2.0, and VASP is version 6.6.1, in our patched build r10. PET-MAD gives forces in two ways, as the gradient of its energy and by a quicker direct prediction, which needn't agree with it. This cell was quenched with the gradient, and the glasses in the method's own check against measurements with the direct forces. The optical permittivity is from r²SCAN in VASP.", "check_against_measurements": {"summary": "Barriers for holes were compared with 18 photoemission values from three groups, mostly of simple oxides on GaN. A change of insulator within one group's values was 0.63 eV off, against 1.03 eV for predicting no change, but among the metal oxides alone it was hardly better than predicting no change. Barriers for electrons failed the same check (1.6 eV off, no better than no change), and oxynitrides, the interface's own dipole and the other properties are unchecked.", "properties": {"barrier for holes": {"bar": "missed, with an error in a change of 0.63 eV, where 0.5 was allowed and predicting no change gives 1.03", "least_change_taken_as_resolved": "0.65 eV"}}, "failed": {"barrier for electrons": "an error in a change of 1.63 eV, against a bar of 0.50 and 1.60 for predicting no change"}}, "known_limit": "Against 12 measured cases on GaN and SiC, ten of this method's conduction edges were within about 0.8 eV, as often high as low. MgO's was about 3 eV too low, and that of an oxide of Al and Ti 1.5 eV too high. So a change in the barrier for electrons between insulators was no better than predicting none.", "caveats": ["By our own rule, a cell is partly crystallised if its cations' strongest Bragg peak is over half a perfect crystal's. Glassy ones have 0.15 to 0.4 of it, and some lie between.", "The hybrid's gaps of these glasses can miss those of real films by about 2 eV either way. Silica's is 9.9 eV against a measured 8.9 (Afanas'ev and Stesmans, 2000), and MgO's barriers on GaN are 2.3 eV for holes and 0.1 for electrons, against a measured 1.2 and 2.8 (Supardan and colleagues, 2019)."], "quench_ps": 14.1, "partly_crystallised": false, "density_g_cm3": 3.472, "optical_permittivity_zz": 3.651, "gap_ev": {"r2scan": 4.568, "hse06": 5.779, "dielectric_dependent_pbe0": 6.777, "dielectric_dependent_pbe0_with_vibrations": 6.263}, "cations": {"Al": {"anions_around": 4.444, "median_bond_angstrom": 1.798}, "Sc": {"anions_around": 6.036, "median_bond_angstrom": 2.127}}, "largest_force_left_ev_angstrom": 0.027, "structure_from_learned_potential": {"lattice_angstrom": [[11.12, 0.0, 0.0], [0.0, 11.12, 0.0], [0.0, 0.0, 11.12]], "sites_fractional": [["O", 0.8636, 0.2601, 0.3585], ["O", 0.9093, 0.8496, 0.6429], ["O", 0.9451, 0.6203, 0.5357], ["O", 0.5027, 0.4863, 0.6097], ["Al", 0.3279, 0.3538, 0.1393], ["O", 0.0641, 0.1576, 0.5635], ["O", 0.2556, 0.7992, 0.7922], ["Al", 0.2104, 0.7646, 0.4019], ["Sc", 0.4152, 0.9095, 0.3389], ["Al", 0.4769, 0.7581, 0.0348], ["O", 0.0577, 0.7208, 0.0669], ["Al", 0.4191, 0.1086, 0.6087], ["Sc", 0.193, 0.9455, 0.8677], ["O", 0.6553, 0.7681, 0.8411], ["Al", 0.9834, 0.0044, 0.6088], ["O", 0.5016, 0.8366, 0.1751], ["Al", 0.8805, 0.1409, 0.9553], ["Sc", 0.5177, 0.6415, 0.4636], ["Sc", 0.7955, 0.3896, 0.8359], ["Al", 0.5289, 0.8737, 0.7715], ["O", 0.1582, 0.3456, 0.7756], ["O", 0.8987, 0.5531, 0.0579], ["O", 0.8098, 0.7633, 0.1316], ["O", 0.462, 0.5114, 0.3476], ["Sc", 0.1516, 0.1744, 0.731], ["Sc", 0.1825, 0.0785, 0.4414], ["O", 0.7355, 0.1638, 0.8838], ["O", 0.5779, 0.8629, 0.4151], ["O", 0.8377, 0.3027, 0.0117], ["O", 0.4974, 0.1631, 0.9948], ["O", 0.0335, 0.1852, 0.9194], ["Al", 0.0141, 0.7235, 0.6321], ["O", 0.2366, 0.44, 0.4751], ["Sc", 0.2102, 0.6428, 0.1373], ["Sc", 0.9076, 0.2648, 0.5352], ["O", 0.8945, 0.7477, 0.9104], ["Sc", 0.9341, 0.8795, 0.0446], ["Sc", 0.0942, 0.3628, 0.9502], ["O", 0.5497, 0.1901, 0.643], ["O", 0.849, 0.0909, 0.6117], ["O", 0.6835, 0.194, 0.2036], ["O", 0.365, 0.7283, 0.443], ["O", 0.1592, 0.0717, 0.2588], ["O", 0.461, 0.4127, 0.0775], ["Al", 0.3248, 0.4379, 0.3498], ["Sc", 0.3237, 0.3958, 0.6623], ["O", 0.7907, 0.9889, 0.3353], ["O", 0.4539, 0.5766, 0.8515], ["O", 0.0438, 0.6438, 0.7677], ["O", 0.1206, 0.6563, 0.3184], ["Sc", 0.3178, 0.8179, 0.6188], ["Sc", 0.0921, 0.1556, 0.1058], ["Sc", 0.2778, 0.6329, 0.8521], ["Sc", 0.5289, 0.0035, 0.0779], ["O", 0.8828, 0.983, 0.9028], ["Sc", 0.7947, 0.5927, 0.4387], ["O", 0.7042, 0.4131, 0.1986], ["O", 0.5869, 0.6441, 0.0602], ["O", 0.2557, 0.8249, 0.2466], ["O", 0.3331, 0.6986, 0.0267], ["Al", 0.074, 0.4796, 0.7213], ["Al", 0.3648, 0.2082, 0.9222], ["O", 0.6299, 0.3923, 0.9126], ["Al", 0.7124, 0.3077, 0.3267], ["O", 0.6971, 0.9699, 0.1158], ["O", 0.3946, 0.3382, 0.8358], ["O", 0.0923, 0.9939, 0.7282], ["O", 0.0021, 0.8718, 0.2305], ["O", 0.2583, 0.9177, 0.459], ["O", 0.2767, 0.0998, 0.8527], ["O", 0.9245, 0.5222, 0.3114], ["O", 0.1501, 0.7395, 0.5521], ["O", 0.4785, 0.7498, 0.6743], ["Sc", 0.7465, 0.655, 0.9722], ["Sc", 0.7121, 0.8528, 0.5286], ["Sc", 0.5714, 0.53, 0.2024], ["Sc", 0.6529, 0.2669, 0.0355], ["O", 0.6637, 0.9423, 0.6946], ["O", 0.6469, 0.6474, 0.3195], ["Al", 0.7809, 0.0739, 0.2044], ["Sc", 0.6805, 0.8239, 0.2497], ["O", 0.4171, 0.9685, 0.6827], ["Al", 0.1486, 0.9252, 0.1942], ["O", 0.0114, 0.408, 0.5876], ["Al", 0.4826, 0.4397, 0.9202], ["O", 0.3926, 0.0918, 0.4505], ["O", 0.0258, 0.9619, 0.4601], ["O", 0.258, 0.4794, 0.208], ["Al", 0.0031, 0.6168, 0.9327], ["Sc", 0.9482, 0.6764, 0.2136], ["O", 0.2569, 0.2603, 0.0346], ["Al", 0.4601, 0.1786, 0.3364], ["O", 0.4815, 0.8868, 0.9333], ["O", 0.4572, 0.058, 0.235], ["Sc", 0.7051, 0.1306, 0.7123], ["O", 0.297, 0.2096, 0.627], ["O", 0.7459, 0.5582, 0.8138], ["O", 0.0516, 0.3259, 0.1301], ["O", 0.9702, 0.4543, 0.85], ["Sc", 0.5931, 0.6174, 0.7322], ["O", 0.5783, 0.2585, 0.4026], ["O", 0.6805, 0.6791, 0.5654], ["O", 0.1249, 0.9631, 0.0412], ["Sc", 0.8919, 0.4019, 0.1621], ["Sc", 0.8088, 0.8617, 0.7975], ["Al", 0.9216, 0.9072, 0.3607], ["O", 0.3581, 0.2906, 0.2839], ["O", 0.7641, 0.3092, 0.6686], ["O", 0.8342, 0.7761, 0.3861], ["Sc", 0.0664, 0.5216, 0.4443], ["O", 0.2325, 0.5388, 0.7027], ["O", 0.9127, 0.0867, 0.112], ["O", 0.7253, 0.4269, 0.4507], ["O", 0.1558, 0.5423, 0.9677], ["Sc", 0.6107, 0.3488, 0.5638]]}, "structure_after_r2scan": {"lattice_angstrom": [[11.184, -0.078, -0.271], [-0.078, 11.268, -0.188], [-0.271, -0.188, 10.82]], "sites_fractional": [["O", 0.8662, 0.2677, 0.3388], ["O", 0.9149, 0.8435, 0.6482], ["O", 0.9485, 0.6179, 0.5494], ["O", 0.4994, 0.46, 0.6248], ["Al", 0.3281, 0.3651, 0.1394], ["O", 0.0291, 0.1593, 0.5835], ["O", 0.2584, 0.7986, 0.7888], ["Al", 0.2096, 0.7748, 0.396], ["Sc", 0.4157, 0.9186, 0.3366], ["Al", 0.478, 0.7583, 0.0328], ["O", 0.0582, 0.7228, 0.0627], ["Al", 0.4141, 0.1028, 0.6111], ["Sc", 0.1998, 0.9441, 0.8696], ["O", 0.6502, 0.7601, 0.8448], ["Al", 0.9717, 0.0019, 0.6138], ["O", 0.5031, 0.8426, 0.1759], ["Al", 0.8787, 0.135, 0.9549], ["Sc", 0.5298, 0.681, 0.4531], ["Sc", 0.7938, 0.3885, 0.8379], ["Al", 0.5297, 0.8664, 0.7712], ["O", 0.1492, 0.3439, 0.782], ["O", 0.9011, 0.5504, 0.0607], ["O", 0.8143, 0.7647, 0.1264], ["O", 0.4756, 0.5244, 0.3571], ["Sc", 0.1387, 0.1722, 0.7432], ["Sc", 0.1753, 0.081, 0.4614], ["O", 0.7298, 0.1531, 0.8873], ["O", 0.5829, 0.863, 0.414], ["O", 0.8418, 0.3038, 0.0086], ["O", 0.4968, 0.166, 0.994], ["O", 0.0281, 0.1845, 0.9188], ["Al", 0.0237, 0.727, 0.6409], ["O", 0.2449, 0.4431, 0.4748], ["Sc", 0.2121, 0.6474, 0.137], ["Sc", 0.9031, 0.2869, 0.5267], ["O", 0.8908, 0.738, 0.904], ["Sc", 0.9387, 0.8756, 0.0402], ["Sc", 0.0833, 0.3659, 0.956], ["O", 0.5459, 0.1869, 0.6459], ["O", 0.8183, 0.0427, 0.5919], ["O", 0.6808, 0.1857, 0.198], ["O", 0.3634, 0.7401, 0.4338], ["O", 0.1581, 0.0795, 0.2703], ["O", 0.4568, 0.4203, 0.074], ["Al", 0.3387, 0.4501, 0.356], ["Sc", 0.3205, 0.3909, 0.6555], ["O", 0.7945, 0.9836, 0.3316], ["O", 0.4491, 0.5766, 0.85], ["O", 0.0617, 0.647, 0.778], ["O", 0.122, 0.6616, 0.311], ["Sc", 0.3186, 0.8189, 0.6169], ["Sc", 0.0953, 0.1608, 0.1109], ["Sc", 0.2701, 0.6342, 0.8518], ["Sc", 0.5295, 0.0075, 0.0745], ["O", 0.8802, 0.9774, 0.8978], ["Sc", 0.7971, 0.595, 0.4471], ["O", 0.7012, 0.4085, 0.196], ["O", 0.5892, 0.6497, 0.0651], ["O", 0.2549, 0.8345, 0.2437], ["O", 0.3332, 0.7014, 0.0272], ["Al", 0.0753, 0.4775, 0.7226], ["Al", 0.3619, 0.2126, 0.9257], ["O", 0.6273, 0.3914, 0.9123], ["Al", 0.7104, 0.3057, 0.3217], ["O", 0.6967, 0.965, 0.1098], ["O", 0.3894, 0.3332, 0.8318], ["O", 0.0907, 0.9907, 0.7311], ["O", 0.0076, 0.8753, 0.2299], ["O", 0.2535, 0.9239, 0.4666], ["O", 0.275, 0.0998, 0.8557], ["O", 0.9286, 0.5273, 0.3179], ["O", 0.1505, 0.7317, 0.5452], ["O", 0.4766, 0.7445, 0.6638], ["Sc", 0.7447, 0.6517, 0.972], ["Sc", 0.7306, 0.8765, 0.5258], ["Sc", 0.5732, 0.5298, 0.2022], ["Sc", 0.6547, 0.2642, 0.0303], ["O", 0.6574, 0.9331, 0.7001], ["O", 0.6577, 0.6519, 0.3154], ["Al", 0.7831, 0.0719, 0.202], ["Sc", 0.6838, 0.8225, 0.2405], ["O", 0.4189, 0.9658, 0.6852], ["Al", 0.1492, 0.9356, 0.1975], ["O", 0.0204, 0.4121, 0.5756], ["Al", 0.4808, 0.4403, 0.9139], ["O", 0.403, 0.0879, 0.4467], ["O", 0.0279, 0.9629, 0.4675], ["O", 0.2683, 0.4912, 0.2119], ["Al", 0.0024, 0.6156, 0.9341], ["Sc", 0.9496, 0.674, 0.2125], ["O", 0.2532, 0.2656, 0.0353], ["Al", 0.4548, 0.1806, 0.3322], ["O", 0.4795, 0.8832, 0.9306], ["O", 0.444, 0.0613, 0.2244], ["Sc", 0.7001, 0.1167, 0.7084], ["O", 0.2769, 0.1865, 0.614], ["O", 0.7379, 0.5503, 0.8072], ["O", 0.0549, 0.3282, 0.1403], ["O", 0.9658, 0.4607, 0.8436], ["Sc", 0.5851, 0.6109, 0.7266], ["O", 0.5819, 0.2565, 0.399], ["O", 0.6851, 0.6879, 0.5678], ["O", 0.1247, 0.9685, 0.0407], ["Sc", 0.8949, 0.396, 0.1762], ["Sc", 0.8032, 0.8487, 0.7936], ["Al", 0.926, 0.9059, 0.3585], ["O", 0.3657, 0.3023, 0.2854], ["O", 0.7744, 0.2897, 0.6699], ["O", 0.8445, 0.776, 0.3869], ["Sc", 0.0789, 0.5404, 0.4512], ["O", 0.2297, 0.5292, 0.7004], ["O", 0.9135, 0.0887, 0.114], ["O", 0.7404, 0.4177, 0.4617], ["O", 0.1552, 0.5392, 0.9742], ["Sc", 0.6144, 0.3413, 0.5679]]}, "run_times": ["r²SCAN and HSE06 on the channel's crystal in our DFT code (8 atoms): 8 s on 16 vCPUs (Intel Xeon).", "melt and quench of the insulator on the channel with PET-MAD, 10 runs (285 atoms): 1,227 to 1,672 s each on 16 vCPUs (AMD EPYC).", "r²SCAN relaxation of the stack in our DFT code, 10 runs (381 atoms): 193 to 464 s each on 16 vCPUs (AMD EPYC, Intel Xeon).", "melt, quench and vibrations of the glass with PET-MAD, on its energy's gradient, 6 runs (115 atoms): 2,485 to 3,586 s each on 4 vCPUs (AMD EPYC, Intel Xeon).", "r²SCAN relaxation of the glass in our DFT code, 6 runs (115 atoms): 96 to 172 s each on 16 vCPUs (AMD EPYC, Intel Xeon).", "levels of the glass in our DFT code, once with HSE06 and twice with dielectric-dependent PBE0, 6 runs (115 atoms): 283 to 730 s each on 16 vCPUs (AMD EPYC, Intel Xeon)."]}